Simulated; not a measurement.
{"formula": "Mn3Ir", "space_group": "P4/mmm", "property": "Bader charges", "method": {"name": "r²SCAN, with Bader's analysis of the density", "program": "our DFT code", "known_error": "In our tests on over 100 crystals, our DFT code's and VASP's mean charges of an element differed by 0.01 e in the median, and by about 0.3 e at most, in perchlorates, where our DFT code's match a calculation with all the electrons."}, "notes": ["Sites are numbered by element in the order of the structure's list, and are given only where an element's atoms differ by 0.05 e or more.", "A Bader charge is not an oxidation state: in a salt it's usually smaller, and in an alloy it also counts how the atoms share the space.", "Our own script averages the atoms' charges, and gives any maximum of the density on a bond between two like atoms of a non-metal or metalloid to those atoms.", "Electrons between the atoms, as in an electride, count as an atom's unless the density has a maximum there.", "The values leave out spin–orbit coupling.", "The remaining notes are on the crystal's structure and ground state.", "r²SCAN can give a metal moments that are too large, or that the real one lacks, and can choose the wrong order.", "r²SCAN's large moments on Mn made several metals' volumes over 5% too large in our tests."], "caution": "The crystal's structure or ground state is in some doubt; see the notes after the results.", "values": {"mean_charges_e": {"Mn": 0.42, "Ir": -1.27}, "charges_of_unlike_sites_e": {"Mn1": 0.19, "Mn2": 0.54}, "mean_basin_volumes_Å3": {"Mn": 12.2, "Ir": 20.3}}, "structure": {"cell": {"a": 3.131, "c": 5.803}, "sites": [["Mn", "1a", 0, 0, 0], ["Mn", "2h", 0.5, 0.5, 0.2483], ["Ir", "1b", 0, 0, 0.5]], "relaxed_in": "r²SCAN", "starting_structure": "a calculated one from the Alexandria database"}, "ground_state": {"method": "r²SCAN", "program": "our DFT code", "energy_above_hull_meV_per_atom": 94, "magnetic_order": "ferrimagnetic", "kind_of_order_is_decided_in_this_method": false}, "notes_on_the_results": {"notes": ["The remaining notes are on the crystal's structure and ground state.", "The crystal's relaxation moved far from the starting structure.", "The crystal's relaxation began in space group Pmmm with 4 atoms in the primitive cell, and ended within 0.03 Å of the higher symmetry of space group P4/mmm.", "The crystal lies 94 meV per atom above another structure of this formula, one built by analogy with a form of Re₃Ir, in space group Pm-3m.", "The magnetic order is undecided, since the lowest states are too close to rank with confidence."]}, "run_times": {"this_property": ["Our DFT code, r²SCAN single point with Bader charges (4 atoms, 3,600 k-points, spin-polarised): 64 s on 4 vCPUs (AMD EPYC)."]}}